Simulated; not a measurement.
{"formula": "Ni3In", "space_group": "P6_3/mmc", "property": "phonon spectrum", "method": {"name": "harmonic phonons by finite displacements in r²SCAN", "program": "The DFT code for the forces and phonopy 4.13 for the interpolation, with our own scripts for the force constants and sums", "known_error": "In our tests on crystals that r²SCAN makes magnetic metals, the highest optical frequency at Γ, without any longitudinal shift, was typically 4% from the measured one and at worst 19% (12 crystals), but it gave a stable ferromagnet (hcp Co) a large imaginary mode in two programs."}, "notes": ["The force constants are from frozen waves at 6 distinct wavevectors, on a superlattice that is at least 8 Å across.", "Its magnetic state has less symmetry than its space group, as has any distortion that comes with it, which can split modes, and where it makes two kinds of one named point, the softer is listed.", "The electrons are smeared by 0.15 eV, which weakens any anomaly that comes from the Fermi surface.", "On a superlattice under 10 Å across the displacements may be off by 5% or more, since it has few of the long waves on which they rest.", "The sums over the modes are given whether or not the crystal survives to each temperature, and leave out anharmonicity, thermal expansion, the electrons' part and the spins' part.", "The k-points can move a metal's low modes far: in our tests a denser mesh raised one by half in one metal, and made a large imaginary one real in another.", "The spectrum is that of this magnetic state, and weak moments that the real metal lacks could hide an instability.", "An instability that the Fermi surface causes between the calculated wavevectors could be missed, as could a weak one to a uniform strain.", "The Debye temperature is that of a Debye spectrum with the same mean frequency, and can lie far from the usual one, which rests on the sound waves.", "The dispersion's lines are in the reciprocal axes of the conventional cell, and run from Γ up to the wave that doubles the primitive cell. A point with * is interpolated, which is least sure for the lowest branches, and can make a real mode imaginary. On a superlattice under 10 Å across, a low mode with * can be off by half or more, as one was in our test of HfVGe. The moments make some equivalent directions unlike. Each line is only one of those, and its indices don't say which."], "caution": "The crystal's structure or ground state is in some doubt; see the notes after the results.", "structure": {"cell": {"a": 5.298, "c": 4.175}, "sites": [["Ni", "6h", 0.844, 0.688, 0.25], ["In", "2c", "1/3", "2/3", 0.25]], "relaxed_in": "r²SCAN", "starting_structure": "a calculated one from the Materials Project"}, "values": {"has_imaginary_modes": false, "highest_frequency_cm-1": 267, "optical_frequencies_at_gamma_cm-1": [84, 86, 124, 130, 134, 154, 168, 169, 169, 169, 192, 209, 210, 224, 224, 233, 233, 235, 256, 258, 267], "frequencies_at_zone_boundary_cm-1": {"M": [60, 87, 88, 97, 125, 132, 138, 142, 156, 157, 165, 165, 171, 206, 208, 212, 213, 215, 224, 231, 235, 237, 247, 248], "L": [82, 82, 107, 107, 130, 130, 136, 136, 167, 167, 177, 177, 183, 183, 190, 190, 209, 209, 230, 230, 238, 238, 256, 256], "A": [91, 91, 93, 93, 116, 116, 137, 137, 138, 138, 178, 178, 179, 179, 184, 184, 198, 198, 237, 237, 262, 262, 264, 264]}, "dispersion_cm-1": {"(ζ, 0, 0)": {"ζ = 0": [0, 0, 0, 84, 86, 124, 130, 134, 154, 168, 169, 169, 169, 192, 209, 210, 224, 224, 233, 233, 235, 256, 258, 267], "ζ = 1/8*": [20, 24, 43, 88, 91, 123, 132, 135, 152, 163, 168, 169, 170, 196, 209, 209, 224, 226, 230, 233, 234, 252, 256, 265], "ζ = 1/4*": [38, 48, 83, 91, 108, 119, 135, 140, 152, 152, 167, 170, 173, 202, 208, 210, 223, 224, 231, 231, 232, 242, 250, 262], "ζ = 3/8*": [53, 71, 90, 109, 112, 126, 138, 144, 146, 157, 164, 171, 172, 205, 208, 211, 214, 224, 226, 232, 232, 239, 243, 256], "ζ = 1/2": [60, 87, 88, 97, 125, 132, 138, 142, 156, 157, 165, 165, 171, 206, 208, 212, 213, 215, 224, 231, 235, 237, 247, 248]}, "(ζ, ζ, 0)": {"ζ = 0": [0, 0, 0, 84, 86, 124, 130, 134, 154, 168, 169, 169, 169, 192, 209, 210, 224, 224, 233, 233, 235, 256, 258, 267], "ζ = 1/6*": [49, 55, 84, 104, 107, 117, 137, 140, 147, 155, 164, 173, 176, 202, 208, 209, 222, 226, 229, 231, 232, 239, 247, 260], "ζ = 1/4*": [73, 80, 95, 108, 113, 127, 133, 135, 151, 158, 167, 179, 180, 199, 208, 210, 217, 222, 225, 228, 232, 238, 238, 252], "ζ = 1/3*": [92, 93, 97, 98, 113, 125, 132, 136, 143, 173, 175, 175, 189, 191, 210, 212, 212, 216, 223, 224, 234, 239, 240, 245], "ζ = 1/2": [61, 86, 89, 96, 125, 135, 140, 143, 157, 161, 167, 167, 173, 206, 209, 210, 212, 215, 224, 231, 233, 234, 246, 249]}, "(0, 0, ζ)": {"ζ = 0": [0, 0, 0, 84, 86, 124, 130, 134, 154, 168, 169, 169, 169, 192, 209, 210, 224, 224, 233, 233, 235, 256, 258, 267], "ζ = 1/8*": [27, 27, 55, 88, 90, 120, 129, 132, 156, 164, 164, 169, 170, 184, 208, 214, 218, 218, 236, 237, 239, 259, 261, 262], "ζ = 1/4*": [52, 52, 98, 99, 105, 111, 126, 128, 158, 158, 163, 165, 169, 169, 202, 204, 205, 222, 240, 246, 247, 250, 264, 265], "ζ = 3/8*": [74, 75, 102, 103, 108, 127, 127, 130, 149, 149, 164, 170, 172, 173, 190, 191, 194, 227, 231, 240, 255, 257, 265, 267], "ζ = 1/2": [91, 91, 93, 93, 116, 116, 137, 137, 138, 138, 178, 178, 179, 179, 184, 184, 198, 198, 237, 237, 262, 262, 264, 264]}}, "density_of_states": {"bin_width_cm-1": 20, "percent_of_modes": [0, 0, 1, 3, 8, 7, 10, 8, 17, 8, 11, 13, 13, 1]}, "mean_frequency_cm-1": 174, "mean_frequency_by_element_cm-1": {"Ni": 182, "In": 147}, "debye_temperature_of_the_mean_frequency_K": 333, "widest_gap_cm-1": 0, "zero_point_energy_meV_per_atom": 32.3, "vibrational_free_energy_meV_per_atom": {"50 K": 32, "100 K": 29, "200 K": 12, "298 K": -16, "600 K": -145, "1000 K": -375}, "vibrational_entropy_J_per_K_mol_atoms": {"50 K": 2.4, "100 K": 9.6, "200 K": 22.7, "298 K": 31.8, "600 K": 48.6, "1000 K": 61.2}, "isochoric_heat_capacity_J_per_K_mol_atoms": {"50 K": 5.8, "100 K": 15.2, "200 K": 21.7, "298 K": 23.4, "600 K": 24.6, "1000 K": 24.8}, "isochoric_specific_heat_at_298_K_J_per_g_K": 0.322, "mean_on_site_force_constant_N_per_m": {"Ni": 124, "In": 169}, "rms_displacement_along_one_axis_at_298_K_Å": {"Ni": 0.079, "In": 0.072}, "rms_displacement_along_one_axis_at_0_K_Å": {"Ni": 0.042, "In": 0.034}, "rms_displacement_by_axis_at_298_K_Å": {"Ni": {"c": 0.072, "perpendicular to c": 0.082}, "In": {"c": 0.074, "perpendicular to c": 0.071}}}, "measured": ["Measured: Debye temperature 297 K (single crystal, calorimetric, low-temperature specific heat)."], "ground_state": {"method": "r²SCAN", "program": "dft", "energy_above_hull_meV_per_atom": 51, "magnetic_order": "antiferromagnetic"}, "notes_on_the_results": {"notes": ["The zone's boundary is listed only where a wave doubles the cell. The softest mode there has 61% of its kinetic energy on Ni and 39% on In, and moves the atoms mostly perpendicular to c. Ni moves furthest.", "The spectrum has no gap wider than 6 cm⁻¹.", "The forces are those of its calculated antiferromagnetic order at 0 K.", "The remaining notes are on the crystal's structure and ground state.", "DFT often gives a metal weak moments that the real one lacks, so this one's may not be real.", "In its magnetic order, a distortion strains the crystal by up to 0.3%, which is averaged out in the structure that is given."]}, "run_times": {"this_property": ["r²SCAN single point, 35 runs (spin-polarised): from 39 s (16 atoms, 480 k-points) to 6.4 min (32 atoms, 240 k-points) on 16 vCPUs (AMD EPYC), summing to 1.8 h.", "phonopy, phonon spectrum and thermal properties from given force constants (8 atoms): 2 s on 4 vCPUs (AMD EPYC).", "phonopy, phonon density of states from given force constants (8 atoms): 2 s on 4 vCPUs (AMD EPYC).", "phonopy, phonon dispersion from given force constants (8 atoms): 2 s on 4 vCPUs (AMD EPYC).", "Together these used 29 vCPU-hours."]}}